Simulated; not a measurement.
{"formula": "Cs2Pm2US6", "space_group": "C2/m", "property": "magnetic ground state among collinear orders", "method": {"name": "r²SCAN+rVV10", "program": "our DFT code", "known_error": "On compounds of Ce, Yb and the actinides in our tests, it told rightly whether a magnet has a net moment or is an antiferromagnet in 29 of 41, and gave moments to 30 of 43 that have no magnetic order. Its competing phases and elements may have used any of our builds. Put on one zero, their energies agreed within 0.13 meV per atom in nine of ten, but about one magnetic run in fifty ended in another state."}, "notes": ["The moments are spins alone, and a site's is that within a sphere whose radius is about 0.4 of its atom's shortest bond.", "The values with spin–orbit coupling rest on a further run, with no atom moved and the spins started along c. All the others leave it out. That run, and the one without it on the same k-points, are VASP's in r²SCAN, since our DFT code can't add it with our PAW files that hold 4f electrons in the core. VASP's hold them there too. A small change in an actinide's spin doesn't show that the coupling matters little.", "Pm is calculated as trivalent, with its 4f electrons held in the core, so their moment and levels are left out. Its PAW file is pslibrary's, regenerated with an added f projector that was set by agreement with VASP.", "A partly filled 5f shell has several states in r²SCAN, and a calculation can end in one that is up to 0.1 eV per atom above the lowest, with another gap and another ranking of the magnetic orders.", "The moments on uranium are the spins alone, without the orbital moment, which opposes the spin and is usually as large or larger. The real moments on uranium, and their order, may be quite different, or they may vanish.", "r²SCAN puts the filled 5f levels of uranium too high and the empty ones too low, so the real gap may be much wider than r²SCAN's.", "The ground state's values with spin–orbit coupling are our DFT code's without it, plus the changes that VASP finds in r²SCAN, since our DFT code can't add it with our PAW files that hold 4f electrons in the core."], "caution": "Some of these results are doubtful; see the notes after them.", "values": {"magnetic_order_without_4f_moments": "antiferromagnetic", "kind_of_order_is_decided_in_this_method": false, "net_moment_without_4f_moments_μB_per_formula_unit": 0.0, "site_moments_without_4f_moments_μB": {"U": [1.91, -1.91]}, "with_spin_orbit": {"sizes_of_spin_moments_without_4f_moments_μB": {"U": 1.8}}, "without_it_on_the_same_k_points": {"sizes_of_spin_moments_without_4f_moments_μB": {"U": 1.89}}, "list_of_orders": [{"order": "the ground state's order (spins opposed in all of the U–U pairs at 7.11 Å, half at 7.12 Å and none at 8.51 Å)", "energy_meV_per_magnetic_atom": -56}, {"order": "spins opposed in all of the U–U pairs at 7.11 Å, half at 7.12 Å and all at 8.51 Å", "energy_meV_per_magnetic_atom": -56}, {"order": "spins opposed in none of the U–U pairs at 7.11 Å, all at 7.12 Å and all at 8.51 Å", "energy_meV_per_magnetic_atom": -0.1}, {"order": "parallel spins", "energy_meV_per_magnetic_atom": 0}]}, "structure": {"cell": {"a": 7.146, "b": 12.276, "c": 8.501, "beta": 106.53}, "sites": [["Cs", "4g", 0, 0.17, 0], ["Pm", "4h", 0, 0.3346, 0.5], ["U", "2c", 0, 0, 0.5], ["S", "4i", 0.2603, 0, 0.3184], ["S", "8j", 0.2227, 0.1615, 0.6807]], "relaxed_in": "r²SCAN+rVV10", "starting_structure": "a calculated one from the Alexandria database"}, "ground_state": {"method": "r²SCAN+rVV10", "program": "our DFT code", "energy_above_hull_meV_per_atom": 13}, "notes_on_the_results": {"notes": ["By their coarse meshes of k-points, the list's energies can be several meV off.", "The magnetic order is undecided, since the lowest states are too close to rank with confidence. One of them has a net moment of 2.0 μB per formula unit, and the values are for another. Spins are opposed in half of the U–U pairs at 7.10 Å and in all at 7.15 Å. The spins form alternating (110) layers, 6.0 Å apart. With its spins parallel, the net moment is 2.00 μB per formula unit, which counts the spin outside the spheres too.", "This is the lowest state found from seven collinear starts. The list's distances and energies, per U, are from rougher runs with fewer k-points, on the structure relaxed from parallel spins. With the two compared states relaxed and with the full k-points, this state lies 0.3 meV per U below parallel spins. The list leaves out further states, from 0.0 up.", "The list's differences are far larger than the final runs', so its states probably have other fillings of the orbitals, and those differences aren't couplings of the spins."]}}